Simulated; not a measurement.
{"property": "hyperfine couplings of a paramagnetic defect, as ESR and ENDOR would see them", "host": "orthorhombic Si₂N₂O", "formula": "Si2N2O", "defect": "B on a site of Si next to C on a site of N", "symbol": "B_Si–C_N", "charge": -1, "spin_S": "1/2", "method": "Every coupling is calculated by DFT, and not measured, in the plane-wave PAW program VASP 6.6.1 (a patched build), with the tensors as in Szász, Hornos, Marsman and Gali (Phys. Rev. B 88, 075202). Each is under its method's name: the screened hybrid HSE06; DD-PBE0, an unscreened hybrid with a share of 1/ε∞ = 0.311 of exact exchange (with ε∞ from r²SCAN in our DFT code); the meta-GGA r²SCAN; or the GGA PBEsol. With less exact exchange a trapped carrier tends to spread further. The cell has 160 sites, on r²SCAN's lattice from our DFT code, with the Γ point alone, a cutoff of 400 eV and the PAW files B, C, N, O and Si_GW. The starting structure and the spin came from an earlier search over sites, shapes and spins, in r²SCAN and HSE06 in our DFT code. HSE06 relaxed it at that spin, aiming at forces under 0.05 eV/Å. Each method was then made self-consistent at that one structure and spin, from HSE06's orbitals. The contact term includes VASP's perturbative term for the core's polarisation at B, C, N and O, which VASP finds with a GGA's potential in every method. It leaves out the frozen core's polarisation at Si. The calculation is scalar-relativistic, with no spin–orbit coupling, and so has no g shift and no orbital term. It has no vibrations either. Nuclear spins, moments and abundances are from EasySpin's table, after Stone (IAEA INDC(NDS)-0658 and 0650).", "lab_check": "For nuclei other than transition-metal guests' own, the method passed its check against 73 measured couplings of 45 centres: HSE06's median error in a coupling's size was 7%, with 65 within 30%. DD-PBE0's was 7%, r²SCAN's 10% and PBEsol's 19%. HSE06's median error in 16 measured quadrupole couplings' sizes was 8%, and 58 of 71 centres had the point group of their source's model. Signs weren't checked, and many of the measured values were read from abstracts or from others' tables. Another 8 measured centres have no finished calculation.", "known_error": "In tests in HSE06 on a few centres, the largest coupling of the atom with the most spin changed by up to 7% in a cell twice as large (5 centres, in SiC, AlN, Si₃N₄ and HfO₂), by up to 3% with a higher cutoff and finer grids (9 centres), and by under 1% when relaxed further (10). In the first two of those tests, weaker couplings changed by up to 11% and 6%. All of those were at the Γ point. For five more centres in smaller cells of InGaZnO₄, In₂O₃ and ZnO, three of them at a mean-value point, the higher cutoff and finer grids changed none by over 4%. In narrower gaps the spin reaches further, and the errors are larger: for Se⁺ in Si, in PBEsol, 512 sites on a mesh changed the nearest Si's coupling by about 20%, and a weaker one by over a factor of two. Each PAW file was tested on a few small radicals or free ions, against all-electron X2C in PySCF in the same functional, with the coupling's operator by our own code. Each isotope below has VASP's error in a for the worst test with s-like spin, and for the worst with pure p or d spin, whose a comes from polarisation alone, where there was such a test. Those errors are percentages of the all-electron HSE06 value, and a positive one lies on the side away from zero. With p or d spin, much of r²SCAN's and PBEsol's difference from HSE06 in a is this error in the core's treatment, so b and the atoms' spins compare the functionals more fairly. The field gradients weren't tested in that way. Quadrupole couplings of B, Zn, Ga, Ge and In may be somewhat off. Searching 61 defects again, with three times the random moves, found a lower state at 7 of their 183 stable charges (4%).", "definitions": "Couplings are for H = S·A·I, with the state's whole spin S, and include the sign of the isotope's magnetic moment. The isotropic part a is the contact term. The axial part b is half of the dipolar principal value of largest size, so an axial tensor has a + 2b along its axis and a − b across it. At g = 2, 28.0 MHz splits a line by 1 mT. Vzz is the electric field gradient's principal value of largest size, and η is |Vxx − Vyy|/|Vzz|. In the methods other than HSE06, b and Vzz are from the principal values whose axes lie nearest to HSE06's. An atom's spin is the net spin, in electrons, of all the space that is nearer to it than to any other atom, so a vacancy's is shared among its neighbours. The parts by angular momentum are those within its PAW sphere, which misses much of a diffuse orbital and can take in some of a neighbour's. Places are in Å from the defect's middle. They and the axes are in the Cartesian frame of the primitive cell below. A small v is a vacancy.", "structure_in_HSE06": {"in_words": "One B lies on a 4-fold site of Si, with 1 O at 1.49 Å, 2 N at 1.60 Å and 1 C at 1.63 Å. One C lies on a 3-fold site of N, with 1 B at 1.63 Å and 2 Si at 1.81 Å. Those two atoms are 1.63 Å apart.", "atoms_as_element_x_y_z_spin": ["B 0.16 0.06 0.80 0.00", "C -0.16 -0.06 -0.80 0.79", "O 1.61 0.33 1.01 0.03", "N -0.23 -1.33 1.48 0.01", "N -0.68 1.25 1.47 0.01", "Si -1.13 1.19 -1.67 0.03", "Si 0.21 -1.60 -1.67 0.03"]}, "spin_on_all_atoms_by_element": {"HSE06": {"B": 0.0, "C": 0.79, "N": 0.08, "O": 0.07, "Si": 0.06}, "DD-PBE0": {"B": 0.0, "C": 0.8, "N": 0.07, "O": 0.07, "Si": 0.06}, "r²SCAN": {"B": -0.01, "C": 0.79, "N": 0.09, "O": 0.07, "Si": 0.06}, "PBEsol": {"B": 0.0, "C": 0.74, "N": 0.1, "O": 0.08, "Si": 0.07}}, "isotopes": {"¹³C": {"I": "1/2", "γ/2π_MHz/T": 10.708, "natural_abundance_percent": 1.07, "tests_on_radicals": {"with s-like spin": {"all_electron_a_in_HSE06_MHz": 288, "VASP's_error_percent": {"HSE06": 1, "r²SCAN": 9, "PBEsol": 5}}, "with pure p spin": {"all_electron_a_in_HSE06_MHz": 83.2, "VASP's_error_percent": {"HSE06": 5, "r²SCAN": 40, "PBEsol": 19}}, "VASP's_error_in_b_in_HSE06_percent": 3}}, "¹¹B": {"I": "3/2", "γ/2π_MHz/T": 13.663, "Q_barn": 0.04059, "natural_abundance_percent": 80.1, "tests_on_radicals": {"with s-like spin": {"all_electron_a_in_HSE06_MHz": 375, "VASP's_error_percent": {"HSE06": 1, "r²SCAN": 2, "PBEsol": 4}}, "with pure p spin": {"all_electron_a_in_HSE06_MHz": -22.0, "VASP's_error_percent": {"HSE06": 99, "r²SCAN": -81, "PBEsol": 5}}, "VASP's_error_in_b_in_HSE06_percent": 2}}, "²⁹Si": {"I": "1/2", "γ/2π_MHz/T": -8.465, "natural_abundance_percent": 4.6832, "tests_on_radicals": {"with s-like spin": {"all_electron_a_in_HSE06_MHz": -416, "VASP's_error_percent": {"HSE06": 1, "r²SCAN": -5, "PBEsol": 2}}, "with pure p spin": {"all_electron_a_in_HSE06_MHz": -145, "VASP's_error_percent": {"HSE06": 3, "r²SCAN": -15, "PBEsol": 8}}, "VASP's_error_in_b_in_HSE06_percent": -1}}, "¹⁷O": {"I": "5/2", "γ/2π_MHz/T": -5.774, "Q_barn": -0.0256, "natural_abundance_percent": 0.038, "tests_on_radicals": {"with s-like spin": {"all_electron_a_in_HSE06_MHz": -275, "VASP's_error_percent": {"HSE06": 3, "r²SCAN": 15, "PBEsol": 6}}, "with pure p spin": {"all_electron_a_in_HSE06_MHz": -58.8, "VASP's_error_percent": {"HSE06": 5, "r²SCAN": 69, "PBEsol": 19}}, "VASP's_error_in_b_in_HSE06_percent": 2}}, "¹⁴N": {"I": "1", "γ/2π_MHz/T": 3.078, "Q_barn": 0.02044, "natural_abundance_percent": 99.632, "tests_on_radicals": {"with s-like spin": {"all_electron_a_in_HSE06_MHz": 127, "VASP's_error_percent": {"HSE06": 2, "r²SCAN": 13, "PBEsol": 5}}, "with pure p spin": {"all_electron_a_in_HSE06_MHz": 26.2, "VASP's_error_percent": {"HSE06": 6, "r²SCAN": 67, "PBEsol": 22}}, "VASP's_error_in_b_in_HSE06_percent": 3}}}, "about_the_shells": "No symmetry was imposed on the runs. The approximate point group has those of the crystal's operations that keep the nearby atoms within 0.07 Å (0.2 Å in a flexible network, if its bonds match), and the main spins and their couplings within 15%, in HSE06 or on a mesh if one was run. Spins and tensors are averaged over it, since the supercell and its k-point often have less symmetry than the defect. Where they split like nuclei by more than that, the group found is too low. A shell is the nuclei of one element that lie about as far from the defect's middle and whose principal values match within about 5% of the largest, by symmetry or by chance. Its values are their mean, and its place, neighbours and axis are those of one of them. Only the defect's own atoms, those with the most spin and the most strongly coupled are given, and none that lies nearly as close to the defect's image in the next cell. The values are for one frozen structure, whose spin can be gathered on fewer atoms than ESR finds. A real centre that hops or tunnels between like distortions shows their average, and one on another of the host's sites may differ.", "approximate_point_group": "C1", "shells": [{"nucleus": "¹³C", "count": 1, "role": "the defect's own and the one with the most spin in HSE06", "place_Å": "-0.16 -0.06 -0.80", "neighbours": "1 B at 1.63 Å and 2 Si at 1.81 Å", "spin_on_each_atom": {"HSE06": 0.793, "DD-PBE0": 0.801, "r²SCAN": 0.789, "PBEsol": 0.743}, "spin_in_its_sphere_in_HSE06": {"s": 0.022, "p": 0.374}, "isotropic_a_MHz": {"HSE06": 64.6, "DD-PBE0": 67.0, "r²SCAN": 117, "PBEsol": 52.2}, "core's_part_of_a_in_HSE06_MHz": -76.0, "axial_b_MHz": {"HSE06": 67.1, "DD-PBE0": 67.4, "r²SCAN": 68.0, "PBEsol": 62.9}, "principal_values_in_HSE06_MHz": [199, -2.57, -2.4], "axis_of_b_in_HSE06": "0.86 0.45 -0.23"}, {"nucleus": "¹¹B", "count": 1, "role": "the defect's own", "place_Å": "0.16 0.06 0.80", "from_the_nearest_atom_with_the_most_spin_Å": 1.63, "neighbours": "1 O at 1.49 Å, 2 N at 1.60 Å and 1 C at 1.63 Å", "spin_on_each_atom": {"HSE06": -0.002, "DD-PBE0": -0.003, "r²SCAN": -0.006, "PBEsol": 0.0}, "spin_in_its_sphere_in_HSE06": {"s": -0.005, "p": -0.013}, "isotropic_a_MHz": {"HSE06": -23.0, "DD-PBE0": -23.8, "r²SCAN": -25.9, "PBEsol": -18.9}, "core's_part_of_a_in_HSE06_MHz": 1.97, "axial_b_MHz": {"HSE06": 1.51, "DD-PBE0": 1.5, "r²SCAN": 1.4, "PBEsol": 1.55}, "principal_values_in_HSE06_MHz": [-25.3, -23.6, -19.9], "axis_of_b_in_HSE06": "0.22 0.07 0.97", "quadrupole_coupling_eQVzz/h_MHz": {"HSE06": -1.0, "DD-PBE0": -1.0, "r²SCAN": -1.04, "PBEsol": -1.0}, "η_in_HSE06": 0.31}, {"nucleus": "²⁹Si", "count": 1, "place_Å": "0.21 -1.60 -1.67", "from_the_nearest_atom_with_the_most_spin_Å": 1.81, "neighbours": "1 O at 1.63 Å, 2 N at 1.72 to 1.75 Å and 1 C at 1.81 Å", "spin_on_each_atom": {"HSE06": 0.025, "DD-PBE0": 0.025, "r²SCAN": 0.021, "PBEsol": 0.027}, "spin_in_its_sphere_in_HSE06": {"s": -0.005, "p": -0.004, "d": 0.012}, "isotropic_a_MHz": {"HSE06": 42.4, "DD-PBE0": 43.9, "r²SCAN": 43.0, "PBEsol": 35.9}, "axial_b_MHz": {"HSE06": -1.84, "DD-PBE0": -1.85, "r²SCAN": -1.82, "PBEsol": -1.79}, "principal_values_in_HSE06_MHz": [45.4, 43.1, 38.8], "axis_of_b_in_HSE06": "0.92 0.03 -0.39"}, {"nucleus": "²⁹Si", "count": 1, "place_Å": "-1.13 1.19 -1.67", "from_the_nearest_atom_with_the_most_spin_Å": 1.81, "neighbours": "1 O at 1.64 Å, 2 N at 1.73 to 1.74 Å and 1 C at 1.81 Å", "spin_on_each_atom": {"HSE06": 0.025, "DD-PBE0": 0.025, "r²SCAN": 0.021, "PBEsol": 0.026}, "spin_in_its_sphere_in_HSE06": {"s": -0.004, "p": -0.003, "d": 0.01}, "isotropic_a_MHz": {"HSE06": 40.0, "DD-PBE0": 41.6, "r²SCAN": 40.5, "PBEsol": 33.3}, "axial_b_MHz": {"HSE06": -2.03, "DD-PBE0": -2.04, "r²SCAN": -2.01, "PBEsol": -1.96}, "principal_values_in_HSE06_MHz": [42.7, 41.3, 35.9], "axis_of_b_in_HSE06": "0.85 0.45 -0.29"}, {"nucleus": "¹⁷O", "count": 1, "place_Å": "-2.71 0.85 -1.46", "from_the_nearest_atom_with_the_most_spin_Å": 2.8, "neighbours": "2 Si at 1.62 to 1.64 Å", "spin_on_each_atom": {"HSE06": 0.021, "DD-PBE0": 0.02, "r²SCAN": 0.022, "PBEsol": 0.024}, "spin_in_its_sphere_in_HSE06": {"s": 0.002, "p": 0.012}, "isotropic_a_MHz": {"HSE06": -21.4, "DD-PBE0": -21.4, "r²SCAN": -23.1, "PBEsol": -21.2}, "core's_part_of_a_in_HSE06_MHz": 1.72, "axial_b_MHz": {"HSE06": -2.79, "DD-PBE0": -2.72, "r²SCAN": -3.14, "PBEsol": -3.19}, "principal_values_in_HSE06_MHz": [-27.0, -18.7, -18.6], "axis_of_b_in_HSE06": "0.67 -0.64 0.37", "quadrupole_coupling_eQVzz/h_MHz": {"HSE06": -5.32, "DD-PBE0": -5.36, "r²SCAN": -5.06, "PBEsol": -4.98}, "η_in_HSE06": 0.06}, {"nucleus": "¹⁷O", "count": 1, "place_Å": "1.61 0.33 1.01", "from_the_nearest_atom_with_the_most_spin_Å": 2.56, "neighbours": "1 B at 1.49 Å and 1 Si at 1.59 Å", "spin_on_each_atom": {"HSE06": 0.028, "DD-PBE0": 0.026, "r²SCAN": 0.031, "PBEsol": 0.035}, "spin_in_its_sphere_in_HSE06": {"s": 0.002, "p": 0.021}, "isotropic_a_MHz": {"HSE06": -14.4, "DD-PBE0": -14.9, "r²SCAN": -15.1, "PBEsol": -11.8}, "core's_part_of_a_in_HSE06_MHz": 3.41, "axial_b_MHz": {"HSE06": -4.55, "DD-PBE0": -4.39, "r²SCAN": -5.09, "PBEsol": -5.49}, "principal_values_in_HSE06_MHz": [-23.5, -9.86, -9.77], "axis_of_b_in_HSE06": "0.49 0.09 0.87", "quadrupole_coupling_eQVzz/h_MHz": {"HSE06": -6.43, "DD-PBE0": -6.47, "r²SCAN": -6.13, "PBEsol": -6.04}, "η_in_HSE06": 0.17}, {"nucleus": "¹⁴N", "count": 1, "place_Å": "-0.76 -2.82 -0.93", "from_the_nearest_atom_with_the_most_spin_Å": 2.83, "neighbours": "3 Si at 1.72 to 1.73 Å", "spin_on_each_atom": {"HSE06": 0.027, "DD-PBE0": 0.026, "r²SCAN": 0.03, "PBEsol": 0.033}, "spin_in_its_sphere_in_HSE06": {"s": 0.003, "p": 0.017}, "isotropic_a_MHz": {"HSE06": 7.8, "DD-PBE0": 7.87, "r²SCAN": 8.69, "PBEsol": 7.54}, "core's_part_of_a_in_HSE06_MHz": -1.16, "axial_b_MHz": {"HSE06": 1.42, "DD-PBE0": 1.38, "r²SCAN": 1.61, "PBEsol": 1.64}, "principal_values_in_HSE06_MHz": [10.6, 6.42, 6.36], "axis_of_b_in_HSE06": "-0.28 0.95 -0.14", "quadrupole_coupling_eQVzz/h_MHz": {"HSE06": -2.07, "DD-PBE0": -2.09, "r²SCAN": -1.95, "PBEsol": -1.9}, "η_in_HSE06": 0.07}, {"nucleus": "²⁹Si", "count": 1, "place_Å": "0.16 -1.53 3.12", "from_the_nearest_atom_with_the_most_spin_Å": 4.2, "neighbours": "1 O at 1.63 Å and 3 N at 1.70 to 1.74 Å", "spin_on_each_atom": {"HSE06": 0.003, "DD-PBE0": 0.003, "r²SCAN": 0.003, "PBEsol": 0.003}, "spin_in_its_sphere_in_HSE06": {"s": 0.001, "p": 0.001}, "isotropic_a_MHz": {"HSE06": -7.89, "DD-PBE0": -7.67, "r²SCAN": -8.54, "PBEsol": -9.0}, "axial_b_MHz": {"HSE06": -0.69, "DD-PBE0": -0.67, "r²SCAN": -0.73, "PBEsol": -0.74}, "principal_values_in_HSE06_MHz": [-9.26, -7.27, -7.15], "axis_of_b_in_HSE06": "0.12 0.04 0.99"}], "agreement_between_methods": {"about": "Each is against HSE06. The overlap is 1 − Σ|s − s′|/Σ(|s| + |s′|) over all atoms, and is 1 where their spins are the same. The counts and the mean are over the shells above that have a principal value of 5 MHz or more in HSE06, and the mean is of the changes' sizes, in the principal value whose axis lies nearest to that of HSE06's largest.", "DD-PBE0": {"overlap_of_the_atoms'_spins": 0.99, "shells_with_the_same_sign_of_a": "8 of 8", "same_strongest_shell": true, "mean_change_in_the_largest_principal_value_percent": 2}, "r²SCAN": {"overlap_of_the_atoms'_spins": 0.98, "shells_with_the_same_sign_of_a": "8 of 8", "same_strongest_shell": true, "mean_change_in_the_largest_principal_value_percent": 10}, "PBEsol": {"overlap_of_the_atoms'_spins": 0.95, "shells_with_the_same_sign_of_a": "8 of 8", "same_strongest_shell": true, "mean_change_in_the_largest_principal_value_percent": 10}}, "host_crystal": {"space_group": "Cmc2_1", "primitive_cell_Å": ["0.0000 0.0000 4.8559", "4.4423 2.7505 0.0000", "-4.4423 2.7505 0.0000"], "supercell_matrix": [[-2, 2, 1], [-2, -2, -1], [0, -2, 1]], "nearest_image_Å": 13.5}, "run_times": ["a rough start in PBEsol or PBEsol+U, an HSE06 relaxation, and the couplings in HSE06 and then in the three other methods, in VASP (160 atoms): 3,327 s on 16 vCPUs (AMD EPYC)."]}